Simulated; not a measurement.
{"formula": "LaCoRhAs2", "space_group": "P4/nmm", "property": "Bader charges", "method": {"name": "r²SCAN, with Bader's analysis of the density", "program": "our DFT code", "known_error": "In our tests on over 100 crystals, our DFT code's and VASP's mean charges of an element differed by 0.01 e in the median, and by about 0.3 e at most, in perchlorates, where our DFT code's match a calculation with all the electrons."}, "notes": ["Sites are numbered by element in the order of the structure's list, and are given only where an element's atoms differ by 0.05 e or more.", "A Bader charge is not an oxidation state: in a salt it's usually smaller, and in an alloy it also counts how the atoms share the space.", "Our own script averages the atoms' charges, and gives any maximum of the density on a bond between two like atoms of a non-metal or metalloid to those atoms.", "Electrons between the atoms, as in an electride, count as an atom's unless the density has a maximum there.", "The remaining notes are on the crystal's structure and ground state.", "r²SCAN puts the magnetic metals Cr, Fe and Co too low in energy beside many of their compounds, so one that has been made can seem unstable, most of all where that element is among its competing phases.", "r²SCAN can give a metal moments that are too large, or that the real one lacks, and can choose the wrong order."], "caution": "The crystal's structure or ground state is in some doubt; see the notes after the results.", "structure": {"origin_choice": 2, "cell": {"a": 4.304, "c": 9.689}, "sites": [["La", "2c", 0.25, 0.25, 0.2451], ["Co", "2a", 0.75, 0.25, 0], ["Rh", "2c", 0.25, 0.25, 0.6206], ["As", "2b", 0.75, 0.25, 0.5], ["As", "2c", 0.25, 0.25, 0.8813]], "relaxed_in": "r²SCAN", "starting_structure": "a calculated one from the Open Quantum Materials Database"}, "values": {"mean_charges_e": {"La": 1.57, "Co": -0.01, "Rh": -0.58, "As": -0.49}, "charges_of_unlike_sites_e": {"As1": -0.19, "As2": -0.78}, "mean_basin_volumes_Å3": {"La": 20.7, "Co": 13.7, "Rh": 18.2, "As": 18.6}}, "ground_state": {"method": "r²SCAN", "program": "our DFT code", "energy_above_hull_meV_per_atom": 82, "magnetic_order": "ferromagnetic", "kind_of_order_is_decided_in_this_method": false}, "notes_on_the_results": {"notes": ["The remaining notes are on the crystal's structure and ground state.", "Another structure of this formula, one built by analogy with a form of LaNiRhAs₂, in space group P4/nmm too but with its atoms arranged differently, lies 52 meV per atom below the crystal.", "The magnetic order is undecided, since the lowest states are too close to rank with confidence."]}, "run_times": {"this_property": ["Our DFT code, r²SCAN single point with Bader charges (10 atoms, 512 k-points, spin-polarised): 18 s on 16 vCPUs (AMD EPYC)."]}}